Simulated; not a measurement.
{"formula": "Li2In2GeSe6", "space_group": "Cc", "property": "dielectric response", "method": {"name": "r²SCAN perturbation theory for the field, and r²SCAN+rVV10 finite displacements for the vibrations, at 0 K", "program": "dft", "known_error": "In our tests against measurements, in r²SCAN, electronic permittivities of main-group and closed-shell compounds were typically 4% too high (65 crystals), and static ones under 20 were 4% off (85, mostly measured at room temperature)."}, "notes": ["The indices and the reflectance, at normal incidence, hold well below the gap and above the vibrations, and the polarisability is by Clausius and Mossotti's relation. A single permittivity is a mean over directions, and the single index and the reflectance follow from the mean electronic permittivity. The principal indices are listed lowest first, and the birefringence is their spread.", "Tensors have x along a and y in the plane of a and b, and a Born tensor is that of the atom at its site's listed position, with a row for each direction of the field. An element's sites are numbered in the structure's order.", "The listed frequencies are harmonic, at Γ and transverse, with each degenerate set given once. Stability away from Γ wasn't calculated.", "The static permittivity is for a cell that keeps its shape, so it leaves out any part from a piezoelectric strain.", "The remaining notes are on the crystal's structure and ground state.", "The gap in r²SCAN+rVV10 is typically 20 to 30% too narrow, by our tests."], "values": {"static_permittivity": 9.91, "electronic_permittivity": 5.89, "ionic_permittivity": 4.02, "refractive_index": 2.43, "principal_refractive_indices": [2.335, 2.435, 2.505], "birefringence": 0.17, "reflectance_below_the_gap": 0.173, "electronic_polarisability_Å3_per_formula_unit": 41.9, "static_permittivity_tensor": [[10.4, 0, -0.6], [0, 8.89, 0], [-0.6, 0, 10.4]], "electronic_permittivity_tensor": [[6.03, 0, -0.16], [0, 5.45, 0], [-0.16, 0, 6.18]], "born_charges_e": [{"site": "Li1", "mean": 1.23, "tensor": [[1.2, 0.15, 0.19], [-0.24, 1.35, -0.07], [0.08, 0.19, 1.13]]}, {"site": "Li2", "mean": 1.18, "tensor": [[1.14, -0.1, 0.02], [-0.3, 1.24, -0.11], [0.11, -0.12, 1.15]]}, {"site": "In1", "mean": 2.72, "tensor": [[3.08, -0.14, -0.2], [-0.53, 2.12, -0.15], [-0.01, -0.07, 2.97]]}, {"site": "In2", "mean": 2.68, "tensor": [[2.72, -0.05, -0.08], [-0.04, 2.22, 0.18], [-0.58, -0.39, 3.1]]}, {"site": "Ge", "mean": 2.62, "tensor": [[2.63, -0.51, -0.72], [-0.32, 2.41, 0.16], [-0.18, -0.47, 2.81]]}, {"site": "Se1", "mean": -1.82, "tensor": [[-1.97, 0.14, 0.18], [0.22, -1.61, 0.23], [0.24, 0.18, -1.89]]}, {"site": "Se2", "mean": -1.73, "tensor": [[-1.59, 0.25, 0.37], [0.37, -1.14, -0.1], [0.41, -0.13, -2.46]]}, {"site": "Se3", "mean": -1.71, "tensor": [[-1.21, -0.21, 0.14], [-0.13, -1.86, 0.51], [0.02, 0.44, -2.07]]}, {"site": "Se4", "mean": -1.72, "tensor": [[-2.28, 0.43, 0.33], [0.62, -1.72, -0.14], [0.2, -0.11, -1.17]]}, {"site": "Se5", "mean": -1.7, "tensor": [[-1.53, -0.1, 0.02], [-0.14, -1.48, -0.07], [0, -0.22, -2.1]]}, {"site": "Se6", "mean": -1.72, "tensor": [[-2.18, 0.65, -0.25], [0.48, -1.52, -0.13], [-0.28, -0.09, -1.47]]}], "infrared_active_frequencies_cm-1": [32, 34, 42, 42, 45, 47, 53, 56, 62, 64, 65, 67, 69, 71, 75, 79, 83, 87, 87, 91, 93, 97, 102, 115, 118, 128, 130, 166, 170, 170, 173, 175, 175, 180, 188, 194, 197, 200, 201, 208, 208, 210, 213, 217, 217, 223, 231, 235, 242, 267, 267, 271, 280, 280, 285, 290, 290, 297, 303, 307, 315, 319, 324], "permittivity_that_each_adds": [0.05, 0.02, 0.21, 0.0, 0.15, 0.03, 0.01, 0.07, 0.04, 0.01, 0.03, 0.14, 0.0, 0.03, 0.11, 0.0, 0.04, 0.06, 0.03, 0.04, 0.03, 0.01, 0.0, 0.0, 0.01, 0.02, 0.0, 0.01, 0.0, 0.02, 0.01, 0.31, 0.1, 0.25, 0.1, 0.17, 0.23, 0.0, 0.03, 0.09, 0.15, 0.09, 0.01, 0.02, 0.0, 0.04, 0.21, 0.04, 0.0, 0.15, 0.08, 0.16, 0.0, 0.01, 0.2, 0.04, 0.02, 0.02, 0.01, 0.25, 0.02, 0.02, 0.0], "other_optical_frequencies_cm-1": [], "highest_polar_longitudinal_frequency_cm-1": 331}, "structure": {"cell": {"a": 12.762, "b": 7.449, "c": 12.694, "beta": 110.04}, "sites": [["Li", "4a", 0, 0.1005, 0], ["Li", "4a", 0.211, 0.2947, 0.6676], ["In", "4a", 0.0234, 0.4068, 0.3142], ["In", "4a", 0.3458, 0.0702, 0.0102], ["Ge", "4a", 0.275, 0.2336, 0.2517], ["Se", "4a", 0.0182, 0.2549, 0.4971], ["Se", "4a", 0.1965, 0.2623, 0.0577], ["Se", "4a", 0.2031, 0.9775, 0.3061], ["Se", "4a", 0.2299, 0.4859, 0.3371], ["Se", "4a", 0.3972, 0.2301, 0.6235], ["Se", "4a", 0.4684, 0.2491, 0.3031]], "relaxed_in": "r²SCAN+rVV10", "starting_structure": "a measured one from the Crystallography Open Database"}, "ground_state": {"method": "r²SCAN+rVV10", "program": "dft", "energy_above_hull_meV_per_atom": 5, "magnetic_order": "none"}, "notes_on_the_results": {"notes": ["Of the 4.02 that the ions add to the mean permittivity, 0.31 comes from the vibration at 175 cm⁻¹ (kinetic energy 65% Se and 34% In). The lowest vibration that adds 0.1 or more is at 42 cm⁻¹ (81% Se), and adds 0.21. The polar vibrations' mean frequency, weighted by what each adds and taken over inverse squares, is 99 cm⁻¹. That leaves out those under 42 cm⁻¹, which together add only 0.07.", "The lowest optical vibration's kinetic energy is 70% Se and 25% In, and the highest one's 37% Li, 36% Ge and 26% Se."]}, "run_times": {"this_property": ["r²SCAN+rVV10 finite-difference Γ-point phonons with their ground state (22 atoms, 30 k-points): 14 min on 16 vCPUs (Intel Xeon).", "r²SCAN DFPT permittivity and Born charges with their ground state (22 atoms, 30 k-points, 75-point k-mesh for the density and further k-points of its own for the field's response): 4.3 min on 16 vCPUs (Intel Xeon).", "Together these used 5.0 vCPU-hours."]}}